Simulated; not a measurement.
{"formula": "ZrPdGe", "space_group": "Pnma", "property": "relaxed structure and formation energy", "method": {"name": "r²SCAN", "program": "dft", "known_error": "On alloys and other crystals with few anions or none in our tests, it missed measured formation enthalpies by 0.05 eV per atom and volumes by 1.5% on average."}, "notes": ["A learned potential took the relaxation's first steps, and DFT finished it. No distortion of lower symmetry was looked for, except any that an order of spins or orbitals brings, so the crystal may be unstable against one.", "The hull is built from a list of measured and predicted phases of these elements, in the same method. Most of those were relaxed by a learned potential and then loosely by DFT, which in a few left the potential's cell as it was.", "In our tests the cohesive energies of 22 transition metals missed by 0.4 eV per atom on average, and a compound carries its elements' errors in proportion.", "The states at the Fermi level are averaged over about 0.1 eV."], "values": {"formation_energy_eV_per_atom": -0.95, "energy_above_hull_meV_per_atom": 0, "cohesive_energy_eV_per_atom": 5.51, "band_gap_eV": 0.0, "states_at_fermi_level_per_eV_per_atom": 0.06, "unenhanced_sommerfeld_coefficient_mJ_per_K2_per_mol_of_atoms": 0.15, "density_g_per_cm3": 8.73, "volume_Å3_per_atom": 17.13, "magnetic_order": "none", "dimensions_of_bonding": 3, "is_polar": false, "nearest_neighbours_Å": {"Pd–Ge": 2.54, "Zr–Ge": 2.78}, "neighbours": {"Zr": "5 Ge (2 at 2.78, 1 at 2.81 and 2 at 2.88 Å), 6 Pd at 3.01 to 3.23 Å and 4 Zr at 3.50 Å", "Pd": "4 Ge (2 at 2.54, 1 at 2.55 and 1 at 2.65 Å), 2 Pd at 2.90 Å and 6 Zr at 3.01 to 3.23 Å [distorted cuboctahedron]", "Ge": "4 Pd (2 at 2.54, 1 at 2.55 and 1 at 2.65 Å) and 5 Zr (2 at 2.78, 1 at 2.81 and 2 at 2.88 Å)"}, "shortest_distances_of_other_pairs_Å": {"Ge–Ge": 3.89}, "lowest_mixture_of_other_formulas": [{"formula": "ZrGe", "space_group": "Pnma", "share_of_atoms": 0.533, "formation_energy_eV_per_atom": -0.875, "structure_is_from": "the Materials Project"}, {"formula": "ZrPd5Ge", "space_group": "P4/mmm", "share_of_atoms": 0.467, "formation_energy_eV_per_atom": -0.714, "structure_is_from": "Alexandria"}], "energy_above_that_mixture_meV_per_atom": -150}, "structure": {"cell": {"a": 6.708, "b": 3.962, "c": 7.736}, "sites": [["Zr", "4c", 0.0299, 0.25, 0.1849], ["Pd", "4c", 0.1412, 0.25, 0.5614], ["Ge", "4c", 0.2522, 0.25, 0.8773]], "relaxed_in": "r²SCAN", "before_relaxation": {"source": "a calculated one from the Materials Project", "space_group": "Pnma", "cell": {"a": 6.708, "b": 3.966, "c": 7.736}, "sites": [["Zr", "4c", 0.0294, 0.25, 0.1845], ["Pd", "4c", 0.1416, 0.25, 0.5615], ["Ge", "4c", 0.2527, 0.25, 0.8772]]}}, "notes_on_the_results": {"notes": ["The formation energy is relative to ω-Zr (lower in r²SCAN than its usual form), fcc Pd (ferromagnetic in r²SCAN, unlike the real metal; the moments lower it by about 10 meV per atom) and diamond Ge.", "Another structure of this formula, one built by analogy with a form of HfPdGe, in space group P2_1/m, lies 3 meV per atom above the crystal, which counts as a tie, and has nearly the same volume.", "The relaxed crystal is itself among the listed phases, one from the Materials Project, and the Materials Project or the COD lists a sample in its space group.", "No lower state came from starting with parallel spins.", "It has no gap, as the valence and conduction bands overlap, by at least 0.27 eV."]}, "run_times": {"relaxation_and_ground_state": ["r²SCAN single point, 4 runs (12 atoms): from 10 s (168 k-points, light settings) to 55 s (168 k-points, spin-polarised, light settings) on 4 vCPUs (AMD EPYC), summing to 2.0 min.", "r²SCAN single point (12 atoms, 450 k-points): 8 s on 16 vCPUs (AMD EPYC).", "r²SCAN relaxation (12 atoms, 200 k-points, 6 steps): 21 s on 16 vCPUs (AMD EPYC).", "r²SCAN single point with band energies, 2 runs (12 atoms, 224 k-points): 12 s (bands at 210 k-points) and 36 s (bands at 633 k-points) on 16 vCPUs (AMD EPYC).", "r²SCAN single point with band energies, 2 runs (12 atoms, 224 k-points): 24 s (bands at 27 k-points) and 26 s (bands at 32 k-points) on 4 vCPUs (AMD EPYC).", "Together these used 32 vCPU-minutes."]}}